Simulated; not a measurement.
{"film": "Ir", "face": "Ir(100)", "precursor": "Ir(hfac)(CO)2", "co_reactants": ["H2O"], "abbreviations": {"Hhfac": "hexafluoroacetylacetone (enol), C5H2O2F6", "hfac": "hexafluoroacetylacetonate, C5HO2F6"}, "about": "A calculated cycle of thermal atomic layer deposition (ALD), in growth on one face of the film itself, so it says nothing of nucleation on another material. Its values are calculated, and use a measurement only where they say so. The precursor and the process may never have been tried, and volatility wasn't calculated. * marks an adsorbed species, (g) a gas and (s) a solid. Formulas show which atoms are joined, and no multiple bonds.", "caveat": "In rev-vdW-DF2's tests of this slab with Cl, CO and an adatom, a finer k-mesh than the energies' moved an energy of adsorption by up to 0.009 eV (0.5%), a wider cell (where the site was the same) by 0.02 eV (0.9%), and more held layers by 0.06 eV (3.3%), where the percentages are of those energies' mean size. This face is as it was cut. A real clean Ir(100) takes on a denser, nearly hexagonal top layer, which many adsorbates undo, and which wasn't calculated.", "series": ["Thermal ALD on Ir(100) with H2O, in which the metal's precursor changes", "Thermal ALD on Ir(100) from Ir(hfac)(CO)2, in which the co-reactant changes", "Thermal ALD from Ir(hfac)(CO)2 and H2O, in which the film or its face changes"], "conditions": "Ir(hfac)(CO)2 at 10 Pa for 2 s, then H2O at 100 Pa for 10 s, each followed by 5 s in vacuum.", "method": {"slab": "The slab was cut from the crystal at rev-vdW-DF2's lattice (a = 3.859 Å), and is 7.7 Å thick, with its lowest 60% of atoms held. In rev-vdW-DF2 its surface energy is 22% above that of the lowest face that was tried, (111).", "dft": "Plane-wave PAW DFT in our DFT code. Each adsorbed fragment and each step was calculated alone on a slab about 11 to 14 Å wide. Learned potentials proposed poses and paths, and rev-vdW-DF2 gave the structures and the adsorbates' harmonic vibrations. r²SCAN+rVV10, optB88-vdW and RPBE are single points on those. optB88-vdW is close kin to rev-vdW-DF2, so their agreement shows little. RPBE has no dispersion, and can leave a molecule unbound on those structures, which acts as a false barrier to its landing, so its kinetics means little for bulky precursors.", "network": "The steps were listed by rule: the loss of each ligand, the scissions of small fragments, chosen transfers of H and of ligands, and the ways to volatile products. A step outside that list may be faster. A metal complex or silane that any of our cycles doses is taken only in the pose in which it lands, even where a step makes it on the face. Some have a form that is lower by 0.2 to about 2 eV, so such a step can be far too slow. A larger ligand breaks down only by the one or two routes that a rough search with the learned potential PET-MAD found easiest, and takes H in one order. That choice matters: for one Ru precursor, adding other cycles' carbon fragments cut the growth 7 to 600 times, and the precursor's own deposition thousands of times.", "rates": "Harmonic transition-state theory, on the adsorbates' own modes less a saddle's lowest, with those under 50 cm⁻¹ raised to that, and ideal gases with their full entropy. There's no tunnelling, and equivalent paths count once. Diffusion and a molecule's landing in its adsorbed state are assumed to have no barrier. An atom joins or leaves a solid, with no barrier, as a bare adatom. On a flat face a lone one usually lies well above the solid, so the last ligand may leave more easily at a real step or island. A metal atom can also do so with one of the face's O, as at a kink, and in a further run with one halogen. Either can give etching, which may or may not be real. Where DFT's layers of a compound film's own elements, or of Al or Zn, gather into islands, atoms also pass straight between those and the solids, which can speed etching as well as growth, though a step's values are a lone adatom's. Other atoms first have to leave theirs.", "simulation": "Our own mean-field rate equations, with 15 sites a nm² and nothing fitted to measurements, ran from the clean face for up to 100 cycles. Residues can go on building up for thousands, so even a growth that isn't marked as still changing may later fall, or stop. By-products never return, one with a metal, Si or B but no C or H leaves no faster than its vapour pressure in that functional allows (where it isn't also a reactant, and the calculated solids and 100 Pa of O2 can make it up; RPBE's is often many powers of ten above the others', and can give false etching), and the face keeps its structure. In a cycle, residues stay on top and block the face, and a solid that their chemical potentials favour is only noted. The precursor was also run by itself, on the steps that all its cycles on this face share, and once more with its metal's carbides, nitrides, oxides and phosphides free to grow and one atomic layer of the film within reach. Any carbon of its own can also become graphite, with no barrier, in a third such run, and in no other. In those three its own O, and its N except on a nitride, are crowded as its other fragments are. No other solid has a surface of its own, so the model can miss the growth of an oxide that ends a real window. The cycles ended sooner only where they repeated exactly, or were very slow to integrate. Any others are marked as still changing if their deposit varied by over 5% plus 0.005 atoms a nm² in the last 30, unless they swing. A swing's mean can depend on the time steps. Bare foreign adatoms that are under 1e-20 a site name no solid, unless the face also holds islands of them, or bare carbon chains.", "crowding": "A fragment's binding weakens as in DFT's layers of it, or of one with the same two or more atoms other than H, and steeply beyond the densest, which a small cell can make too sharp for a large ligand. Any other, and NH3, is raised by the layer's spreading pressure times its van der Waals footprint, and if it's volatile by at most its binding. Any attraction in DFT's layers is left out, unless single atoms gather into islands. A gas with a calculated vapour pressure counts as volatile above 1e-4 Pa, a sharp switch that can itself start or stop the growth. Only this cycle's own layers lend their curves, so another cycle on this face may crowd the same fragment differently. A molecule that may lie on top of the layer takes almost no room, so one that evaporates slowly can pile up past a layer. A metal complex's saddle is raised as its reactants are, and any other by the mean of its two sides. There are no hydrogen bonds between unlike species, so NH3 and H2O are hindered too much. In 5678 of our rev-vdW-DF2 calculations of a fragment or a saddle in a layer of another, made after this rule was chosen, the mean rise was 0.52 eV, and 0.80 eV by this rule, whose mean error was 0.50 eV (77% of the rises' mean size). 40% of those layers were of O, CO, Cl or F, and 75% on pure metals. A full layer can jam, since a step's products need their whole size in it, which can give a false lack of growth. Growth can be very sensitive to those sizes: making one residue 7% smaller cut one cycle's a hundredfold, and giving fragments that differ only in H their own sizes, in place of one, moved some onsets by over 200 K, in several functionals alike. The model also assumes that H crowds only H, that bare metal atoms crowd only each other, that a co-reactant's own O, N, halogen, Si, B, Al or Zn species crowd only each other (but for O beside a halide or oxide precursor), and that all the rest crowd each other. In DFT's layers those groups do crowd each other. The assumption stands in for a real layer's defects and for reactions on top of it, so the groups' amounts can add up to more than a real face holds. One further run has a single group. Where a layer was calculated in two cells, and its lone fragment binds more strongly in the wider one than in the narrower, that gain is left out, as is any smaller repulsion."}, "checks_against_measurements": ["This model missed our pass mark against published processes (70% of each outcome right, and temperatures within 50 K, better than guessing their median and 75% in order). So did an earlier version, whose cases guided its changes. It ran at its own doses, on flat faces, and is fitted to no case, but wasn't built blind to any. Growth counted, self-limited or not, at any temperature that the paper tried, unless one foreign solid stayed favoured. The figures are rev-vdW-DF2's. Its new cases are too few for a pass. Of 6 processes that grew the metal, it grew it in 3, but all of those are just old cases with one more dose. In 6 that grew an oxide or a nitride, it grew no metal, but nothing else either. For 7 precursors, its temperatures of decomposition were a mean 219 K from the published ones (42% of the absolute temperature; +162 K with its sign), or 120 K (23%; +40 K) if their carbon can become graphite, against 85 K for guessing their median. Many of the published ones are only upper bounds, and one is disputed. On the old cases, which are no test of the changes, it grew the metal in 19 of the 24 that did (RPBE in 4, and rev-vdW-DF2 in 2 if every adsorbate crowds every other), and wrongly in 3 of the 11 that didn't. It was off by 78 K (16%; +58 K) in 18 lowest reported temperatures of growth, against 47 K for guessing, and by 267 K (50%; +255 K) in 8 of decomposition, or 126 K (24%; +37 K) with graphite, against 86 K. Temperatures outside 50 to 650 °C count as those ends, and without graphite 9 of the 15 precursors didn't decompose below 650 °C. Most of the processes that grew the metal burn the ligands of Ru, Rh or Ir, and none confirms the model's growth from a chloride, or of a silicide or an aluminide.", "The model also missed our pass mark on published processes for Co, Cu, Ni, Pt, W and four nitrides, with no silicide or aluminide among them. They were listed beforehand, but the model was then changed after runs on closely related cycles, and a few weren't calculated. In rev-vdW-DF2 it grew the metal in 13 of 15 that did (7 if every adsorbate crowds every other, and 4 in RPBE), though two of those were only a Cu precursor's own decomposition. The count stayed at 13 until more of nitrogen's steps were added, which made it 14, but that came after these results had been seen, so the gain is no test. It grew the metal in just 2 of 12 more that had been set aside as poorer tests. It grew a conducting nitride in 2 of 10 that did, and only from 450 °C. Of 28 that gave an oxide, another nitride or nothing, it wrongly grew the conductor in 11 (4 with that crowding), and nothing in 14. With O₂ or O₃ as the only co-reactant, all 12 processes of Co, Cu, Ni and W really gave oxides, but it gave the metal in 7. It was off by a mean 122 K (23% of the absolute temperature; +89 K with its sign) in 11 lowest reported temperatures of growth, most of all on the nitrides, against 79 K for guessing their median. In 11 temperatures of decomposition, many only bounds and none on Cu or Ni, it was off by 264 K (51%; +264 K), or 135 K (26%; +84 K) with graphite, against 66 K. Those figures count as 650 °C the 2 that didn't grow below that, and the 7 that didn't decompose (1 with graphite).", "Against the tabulated enthalpies of 26 whole reactions of 12 precursors (halides, carbonyls and RuO₄), for each molecule of precursor, the mean absolute error was 1.57 eV (47% of the mean size) in rev-vdW-DF2, 1.59 (47%) in r²SCAN+rVV10, 1.94 (57%) in optB88-vdW and 1.76 (52%) in RPBE. Every one was too far uphill in every method, so the methods' spread doesn't show this error. VASP repeated three of them in all but RPBE, and was a further 0.05 to 0.36 eV uphill (2% to 13% of the error). In rev-vdW-DF2, 93 differences between them of over 0.3 eV (5.1 on average) were 15% off, and 95% had the right sign. So rev-vdW-DF2 missed our pass mark (0.5 eV and 15%). For 3 that burn two precursors' ligands, the mean absolute error was 5.53 eV (8.9% of the mean size) in rev-vdW-DF2, 4.46 (7.1%) in r²SCAN+rVV10, 5.67 (9.1%) in optB88-vdW and 4.88 (7.8%) in RPBE. So rev-vdW-DF2 missed our pass mark (the same).", "Against 15 barriers of small molecules on Ru, Rh, Ir and NiAl, derived from measurements (three are those of functionals that match molecular beams, one of them RPBE), the mean absolute error was 0.41 eV (46% of the mean size) in rev-vdW-DF2, 0.50 (55%) in r²SCAN+rVV10, 0.35 (39%) in optB88-vdW and 0.16 (18%) in RPBE. On average rev-vdW-DF2 put the 7 from the gas 0.56 eV (77%) too low, the 5 splittings on the surface 0.29 eV (31%) too low and the 3 recombinations 0.28 eV (22%) too high. In rev-vdW-DF2, 29 differences between them of over 0.2 eV (0.87 on average) were 58% off, and 86% had the right sign. So rev-vdW-DF2 missed our pass mark (0.2 eV and 25%, with differences under 50% off and 85% right in sign). RPBE met it. Trends between faces are barely tested. No measured case had a halogen, a precursor or a large ligand, or was on Mo or a silicide.", "Against 9 binding energies of H, O and small molecules on Ru, Rh and Ir, derived from measurements, the mean absolute error was 0.33 eV (29% of the mean size) in rev-vdW-DF2, 0.49 (43%) in r²SCAN+rVV10, 0.33 (29%) in optB88-vdW and 0.29 (25%) in RPBE. In rev-vdW-DF2, all of them were too strong. RPBE's error is mostly that of NH₃ and two alkanes, which it binds too weakly or not at all. In rev-vdW-DF2, 7 differences between them of over 0.2 eV (0.61 on average) were 25% off, and 100% had the right sign. So rev-vdW-DF2 missed our pass mark (0.2 eV and 25%, with differences under 50% off and 85% right in sign). Trends between faces are barely tested. No measured case had a halogen, a precursor or a large ligand, or was on Mo or a compound."], "this_network": {"fragments": 58, "steps": {"with a saddle": 80, "with no saddle on their lowest proposed path": 3, "with an estimated top": 2, "dropped, since a fragment of theirs falls apart by itself": 2, "left out for want of a value": 1}, "layers": 12, "left_out": ["C2H5* → CH3* + CH2*"]}, "how_steps_are_given": "Each functional's list is the reaction energy and the barrier (electronic, in eV), and log10 of the rate constant per second at 200, 300 and 400 °C. All are for the bare face, and count from reactants that lie apart, so crowding changes them. A rate is the constant times each reactant's coverage, and a landing's is for one site at its dose's pressure. The bonds and the prefactor are rev-vdW-DF2's, and the prefactor goes with the electronic barrier at 300 °C. The lists of fastest steps rank only scissions, chosen transfers and desorption, and not additions or most other reverse steps, which may be faster.", "cycle": {"simulation": "rev-vdW-DF2's at 300 °C", "outcome": "self-limited growth", "its last cycle's balance for each Ir atom, to two figures, without traces but with side reactions, which an endless supply of gas can make huge": "Ir(hfac)(CO)2(g) + 10 H2O(g) → Ir(s) + 7 CO2(g) + 7.5 H2(g) + 6 HF(g)", "route": "One closed route along that cycle's net flows, for one unit of Ir. Others run beside it, so its net reaction needn't be the balance.", "net": {"reaction": "Ir(hfac)(CO)2(g) + 10 H2O(g) → Ir(s) + 7 CO2(g) + 15/2 H2(g) + 6 HF(g)", "electronic energy, and free energy at 200, 300 and 400 °C with each gas at 1 bar, in eV": {"rev-vdW-DF2": [-0.28, -7.42, -8.58, -9.76], "r²SCAN+rVV10": [0.75, -6.39, -7.54, -8.73], "optB88-vdW": [-0.51, -7.64, -8.8, -9.98], "RPBE": [-1.45, -8.59, -9.74, -10.92]}, "agreement": "The functionals agree on the sign at 300 °C, where they differ by up to 2.20 eV, or 25% of its mean size.", "by_other_methods": {"about": "Enthalpy at 298 K, partly from measurement. The gases and the solid's free atoms are in each method, in Gaussians, with rev-vdW-DF2's vibrations. The atoms condense by their elements' measured enthalpies of sublimation (CRC Handbook, 2000), and a compound forms from its elements in rev-vdW-DF2. It has no spin–orbit coupling, whose lowering of a heavy atom would put deposition further downhill. No rate or simulation uses it. Against the tabulated enthalpies of 12 reductions of gaseous halides and oxides by H₂, the mean absolute error was 0.46 eV (20% of the mean size) in ωB97M-V, 0.55 (23%) in ωB97M(2) and 0.35 (15%) in CCSD(T). So ωB97M-V missed our pass mark (0.5 eV and 15%). On the 26 reactions by which the slabs' methods were checked, the mean absolute error was 0.72 eV (21% of the mean size) in ωB97M-V, 0.85 (25%) in ωB97M(2) and 0.32 (9.4%) in CCSD(T). On the 3 that burn ligands, the mean absolute error was 1.68 eV (2.7% of the mean size) in ωB97M-V, 1.68 (2.7%) in ωB97M(2) and 0.32 (2.1%) in CCSD(T) (on the 1 that gave a value). No scored case had Rh or Ir.", "enthalpy_at_25_°C_eV": {"CCSD(T)": -0.51, "ωB97M-V": -0.46, "ωB97M(2)": -0.34}}}, "doses": [{"dose": "Ir(hfac)(CO)2", "sum": "Ir(hfac)(CO)2(g) + 5/2 O* → Ir(s) + 2 CCF3* + 3 CO2(g) + 1/2 H2O(g)", "steps": [{"step": "Ir(hfac)(CO)2(g) → Ir(hfac)(CO)2*", "rev-vdW-DF2": [-3.51, 0.0, 3.6, 3.5, 3.5], "r²SCAN+rVV10": [-4.24, 0.0, 3.6, 3.5, 3.5], "optB88-vdW": [-3.48, 0.0, 3.6, 3.5, 3.5], "RPBE": [-0.96, 0.0, 3.6, 3.5, 3.5]}, {"step": "Ir(hfac)(CO)2* → Ir(hfac)(CO)* + CO*, with no saddle by assumption", "note": "Many starts of Ir(hfac)(CO)2* fell apart as they relaxed on the learned potential PET-MAD, so the simulation lets it split and rejoin with no saddle, beside any path that has one. DFT didn't test that.", "reaction_energy_eV": {"r²SCAN+rVV10": -0.99, "optB88-vdW": -0.78, "RPBE": -0.8}}, {"step": "Ir(hfac)(CO)* → Ir(hfac)* + CO*", "rev-vdW-DF2": [0.02, 0.42, 8.1, 8.9, 9.5], "r²SCAN+rVV10": [-0.07, 0.46, 7.7, 8.6, 9.2], "optB88-vdW": [0.02, 0.38, 8.6, 9.3, 9.8], "RPBE": [0.12, 8.1, 8.9, 9.4], "bonds_at_the_saddle": "Ir–C 2.54 Å", "log10_prefactor": 12.6}, {"step": "Ir(hfac)* → Ir(CF3C(O)CC(CF3)O)* + H*", "rev-vdW-DF2": [-0.32, 0.82, 6.3, 7.6, 8.6], "r²SCAN+rVV10": [-0.35, 0.86, 5.9, 7.3, 8.3], "optB88-vdW": [-0.29, 0.88, 5.6, 7.0, 8.1], "RPBE": [0.74, 7.1, 8.3, 9.1], "bonds_at_the_saddle": "C–H 1.48 Å", "log10_prefactor": 14.8}, {"step": "Ir(CF3C(O)CC(CF3)O)* → Ir* + CF3C(O)CC(CF3)O*", "rev-vdW-DF2": [0.0, 3.1, 5.0, 6.3], "r²SCAN+rVV10": [-0.06, 1.08, 2.0, 4.0, 5.4], "optB88-vdW": [0.03, 0.89, 4.0, 5.7, 6.9], "RPBE": [0.08, 0.82, 4.8, 6.3, 7.4], "bonds_at_the_saddle": "Ir–O 2.90 Å", "log10_prefactor": 13.5}, {"step": "CF3C(O)CC(CF3)O* → CC(CF3)O* + CF3CO*", "rev-vdW-DF2": [-0.22, 0.98, 3.0, 4.7, 6.0], "r²SCAN+rVV10": [-0.14, 1.1, 1.7, 3.7, 5.1], "optB88-vdW": [-0.19, 0.95, 3.3, 5.0, 6.2], "RPBE": [-0.41, 0.9, 3.8, 5.4, 6.5], "bonds_at_the_saddle": "C–C 2.11 Å", "log10_prefactor": 13.3}, {"step": "CC(CF3)O* → CF3CO* + C*", "rev-vdW-DF2": [-0.89, 0.87, 4.0, 5.6, 6.7], "r²SCAN+rVV10": [-1.04, 0.9, 3.7, 5.4, 6.5], "optB88-vdW": [-0.82, 0.88, 3.9, 5.5, 6.7], "RPBE": [-0.73, 4.5, 6.0, 7.0], "bonds_at_the_saddle": "C–C 2.01 Å", "log10_prefactor": 13.2}, {"step": "CF3CO* → CCF3* + O*", "times": "2", "rev-vdW-DF2": [-0.25, 0.63, 6.6, 7.8, 8.6], "r²SCAN+rVV10": [-0.3, 0.69, 6.1, 7.3, 8.2], "optB88-vdW": [-0.22, 0.6, 7.0, 8.1, 8.8], "RPBE": [-0.25, 0.62, 6.8, 7.9, 8.7], "bonds_at_the_saddle": "O–C 2.03 Å", "log10_prefactor": 13.3}, {"step": "Ir* → Ir(s)", "reaction_energy_eV": {"rev-vdW-DF2": -0.85, "r²SCAN+rVV10": -0.91, "optB88-vdW": -0.74, "RPBE": -0.7}}, {"step": "C* + O* → CO*", "rev-vdW-DF2": [-0.7, 1.42, -2.4, 0.2, 2.1], "r²SCAN+rVV10": [-0.64, 1.54, -3.7, -0.9, 1.2], "optB88-vdW": [-0.81, 1.34, -1.6, 0.9, 2.7], "RPBE": [-1.04, 1.44, -2.6, 0.1, 2.0], "bonds_at_the_saddle": "C–O 2.00 Å", "log10_prefactor": 12.7}, {"step": "CO* + O* → CO2*", "times": "3", "rev-vdW-DF2": [0.86, 0.95, 2.3, 4.0, 5.2], "r²SCAN+rVV10": [0.84, 1.04, 1.4, 3.3, 4.6], "optB88-vdW": [0.95, 1.0, 1.4, 3.2, 4.5], "RPBE": [1.14, 1.14, -0.6, 1.6, 3.1], "bonds_at_the_saddle": "C–O 1.71 Å", "log10_prefactor": 12.4}, {"step": "CO2* → CO2(g)", "times": "3", "rev-vdW-DF2": [0.3, 0.3, 13.0, 13.1, 13.1], "r²SCAN+rVV10": [0.59, 0.59, 10.5, 11.6, 12.3], "optB88-vdW": [0.24, 0.24, 13.0, 13.1, 13.1], "RPBE": [-0.64, 0.0, 13.0, 13.1, 13.1], "log10_prefactor": 15.7}, {"step": "H* + O* → OH*", "rev-vdW-DF2": [-0.02, 0.82, 5.0, 6.5, 7.5], "r²SCAN+rVV10": [-0.02, 0.93, 3.8, 5.5, 6.7], "optB88-vdW": [-0.04, 0.86, 4.6, 6.1, 7.2], "RPBE": [-0.07, 0.84, 4.8, 6.2, 7.3], "bonds_at_the_saddle": "O–H 1.40 Å", "log10_prefactor": 13.6}, {"step": "2 OH* → H2O* + O*", "times": "1/2", "rev-vdW-DF2": [0.47, 0.47, 9.8, 10.8, 11.4], "r²SCAN+rVV10": [0.59, 0.59, 8.5, 9.7, 10.6], "optB88-vdW": [0.47, 0.47, 9.8, 10.8, 11.3], "RPBE": [0.35, 0.35, 10.9, 11.2, 11.5], "bonds_at_the_saddle": "O–H 1.22 Å, H–O 1.22 Å", "log10_prefactor": 14.9}, {"step": "H2O* → H2O(g)", "times": "1/2", "rev-vdW-DF2": [0.56, 0.56, 9.5, 10.3, 10.9], "r²SCAN+rVV10": [0.72, 0.72, 7.8, 9.0, 9.7], "optB88-vdW": [0.56, 0.56, 9.5, 10.3, 10.9], "RPBE": [0.14, 0.14, 13.0, 13.1, 13.1], "log10_prefactor": 15.3}]}, {"dose": "H2O", "sum": "2 CCF3* + 21/2 H2O(g) → 4 CO2(g) + 15/2 H2(g) + 6 HF(g) + 5/2 O*", "steps": [{"step": "CCF3* → CCF2* + F*", "times": "2", "rev-vdW-DF2": [0.27, 1.05, 2.1, 4.1, 5.4], "r²SCAN+rVV10": [0.21, 1.12, 1.4, 3.4, 4.9], "optB88-vdW": [0.26, 1.02, 2.5, 4.3, 5.6], "RPBE": [1.16, 1.0, 3.1, 4.6], "bonds_at_the_saddle": "C–F 2.10 Å", "log10_prefactor": 13.3}, {"step": "CCF2* → CCF* + F*", "times": "2", "rev-vdW-DF2": [-0.26, 0.69, 5.6, 6.8, 7.7], "r²SCAN+rVV10": [-0.36, 0.71, 5.3, 6.6, 7.5], "optB88-vdW": [-0.33, 0.61, 6.5, 7.5, 8.3], "RPBE": [0.79, 4.5, 6.0, 7.0], "bonds_at_the_saddle": "C–F 1.83 Å", "log10_prefactor": 12.9}, {"step": "CCF* → CF* + C*", "times": "2", "rev-vdW-DF2": [-0.8, 0.99, 2.9, 4.7, 6.0], "r²SCAN+rVV10": [-0.94, 0.96, 3.2, 4.9, 6.2], "optB88-vdW": [-0.71, 1.05, 2.3, 4.2, 5.5], "RPBE": [-0.77, 0.99, 2.9, 4.7, 6.0], "bonds_at_the_saddle": "C–C 1.92 Å", "log10_prefactor": 13.4}, {"step": "H2O(g) → H2O*", "times": "21/2", "rev-vdW-DF2": [-0.56, 0.0, 5.3, 5.2, 5.2], "r²SCAN+rVV10": [-0.72, 0.0, 5.3, 5.2, 5.2], "optB88-vdW": [-0.56, 0.0, 5.3, 5.2, 5.2], "RPBE": [-0.14, 0.0, 4.3, 4.3, 4.3]}, {"step": "CF* → C* + F*", "times": "2", "rev-vdW-DF2": [0.0, 1.31, -0.5, 1.9, 3.5], "r²SCAN+rVV10": [1.4, -1.5, 1.1, 2.9], "optB88-vdW": [-0.03, 1.28, -0.3, 2.1, 3.7], "RPBE": [0.1, 1.34, -0.9, 1.6, 3.3], "bonds_at_the_saddle": "C–F 1.84 Å", "log10_prefactor": 13.4}, {"step": "CO2* → CO2(g)", "times": "4", "values": "as above"}, {"step": "HCO* → CO* + H*", "times": "4", "rev-vdW-DF2": [-0.87, 0.71, 7.1, 8.4, 9.3], "r²SCAN+rVV10": [-0.95, 0.84, 5.7, 7.2, 8.3], "optB88-vdW": [-0.91, 0.65, 7.7, 8.9, 9.7], "RPBE": [-1.19, 0.41, 10.3, 11.0, 11.5], "bonds_at_the_saddle": "C–H 1.17 Å", "log10_prefactor": 14.6}, {"step": "C* + H* → CH*", "times": "4", "rev-vdW-DF2": [-0.09, 0.95, 3.2, 4.9, 6.2], "r²SCAN+rVV10": [-0.01, 1.04, 2.1, 4.1, 5.5], "optB88-vdW": [-0.13, 0.96, 3.1, 4.9, 6.1], "RPBE": [-0.14, 0.94, 3.3, 5.0, 6.2], "bonds_at_the_saddle": "C–H 1.46 Å", "log10_prefactor": 13.3}, {"step": "2 H* → H2*, with no saddle by assumption", "times": "15/2", "note": "Many starts of H2* fell apart as they relaxed on the learned potential PET-MAD, so the simulation lets it split and rejoin with no saddle, beside any path that has one. DFT didn't test that.", "reaction_energy_eV": {"rev-vdW-DF2": 1.24, "r²SCAN+rVV10": 1.51, "optB88-vdW": 1.13, "RPBE": 1.04}}, {"step": "H2* → H2(g)", "times": "15/2", "rev-vdW-DF2": [0.05, 0.05, 11.7, 11.6, 11.6], "r²SCAN+rVV10": [0.07, 0.07, 11.5, 11.5, 11.4], "optB88-vdW": [0.06, 0.06, 11.5, 11.5, 11.5], "RPBE": [-0.03, 0.0, 12.6, 12.3, 12.2], "log10_prefactor": 12.1}, {"step": "OH* + F* → HF* + O*", "times": "6", "note": "Its lowest proposed path had no saddle. Any further barrier is the height of a pose on that path over the lowest one.", "rev-vdW-DF2": [0.49, 0.49, 10.2, 11.0, 11.6], "r²SCAN+rVV10": [0.72, 0.72, 7.2, 8.5, 9.5], "optB88-vdW": [0.51, 0.51, 10.1, 10.9, 11.5], "RPBE": [0.22, 0.22, 13.0, 13.1, 13.1], "log10_prefactor": 15.3}, {"step": "HF* → HF(g)", "times": "6", "rev-vdW-DF2": [0.18, 0.18, 11.1, 11.3, 11.4], "r²SCAN+rVV10": [0.25, 0.25, 10.4, 10.7, 10.9], "optB88-vdW": [0.2, 0.2, 10.9, 11.1, 11.3], "RPBE": [0.04, 0.04, 12.6, 12.5, 12.5], "log10_prefactor": 12.9}, {"step": "CO* + O* → CO2*", "times": "4", "values": "as above"}, {"step": "H2O* + O* → 2 OH*", "times": "21/2", "rev-vdW-DF2": [-0.47, 0.0, 13.0, 13.1, 13.1], "r²SCAN+rVV10": [-0.59, 0.0, 13.0, 13.1, 13.1], "optB88-vdW": [-0.47, 0.0, 13.0, 13.1, 13.0], "RPBE": [-0.35, 0.0, 12.8, 12.4, 12.2], "bonds_at_the_saddle": "O–H 1.22 Å, H–O 1.22 Å", "log10_prefactor": 13.1}, {"step": "OH* → H* + O*", "times": "15", "rev-vdW-DF2": [0.02, 0.84, 6.2, 7.4, 8.3], "r²SCAN+rVV10": [0.02, 0.94, 5.1, 6.5, 7.5], "optB88-vdW": [0.04, 0.9, 5.6, 6.9, 7.9], "RPBE": [0.07, 0.91, 5.4, 6.8, 7.7], "bonds_at_the_saddle": "O–H 1.40 Å", "log10_prefactor": 14.8}, {"step": "CH* + O* → HCO*", "times": "4", "rev-vdW-DF2": [0.26, 0.91, 2.9, 4.6, 5.8], "r²SCAN+rVV10": [0.32, 1.0, 1.9, 3.8, 5.1], "optB88-vdW": [0.23, 0.84, 3.7, 5.2, 6.3], "RPBE": [0.28, 0.93, 2.7, 4.4, 5.7], "bonds_at_the_saddle": "C–O 1.99 Å", "log10_prefactor": 12.6}]}]}, "competing_reactions": {"fastest_steps_of_each_reactant_and_ligand": {"Ir(hfac)(CO)2*": [{"step": "Ir(hfac)(CO)2* → Ir(hfac)(CO)* + CO*, with no saddle by assumption", "values": "as above"}, {"step": "Ir(hfac)(CO)2* → Ir(hfac)(CO)* + CO*", "rev-vdW-DF2": [11.3, 11.5, 11.7], "r²SCAN+rVV10": [-0.99, 0.11, 11.6, 11.8, 12.0], "optB88-vdW": [-0.78, 0.13, 11.4, 11.7, 11.8], "RPBE": [-0.8, 0.12, 11.5, 11.7, 11.9], "bonds_at_the_saddle": "Ir–C 2.52 Å", "log10_prefactor": 12.8}, {"step": "Ir(hfac)(CO)2* → Ir(CF3C(O)CC(CF3)O)(CO)2* + H*", "rev-vdW-DF2": [0.6, 7.8, 8.7, 9.3], "r²SCAN+rVV10": [-0.55, 0.55, 8.3, 9.1, 9.7], "optB88-vdW": [-0.33, 0.74, 6.4, 7.5, 8.3], "RPBE": [-0.29, 5.4, 6.7, 7.6], "bonds_at_the_saddle": "C–H 1.50 Å", "log10_prefactor": 14.0}, {"step": "Ir(hfac)(CO)2* → Ir(hfac)(CO)2(g)", "rev-vdW-DF2": [3.51, 3.51, -18.6, -12.1, -7.6], "r²SCAN+rVV10": [4.24, 4.24, -26.4, -18.6, -13.1], "optB88-vdW": [3.48, 3.48, -18.3, -11.9, -7.4], "RPBE": [0.96, 0.96, 8.5, 10.3, 11.5], "log10_prefactor": 18.8}], "H2O*": [{"step": "H2O* + O* → 2 OH*", "values": "as above"}, {"step": "H2O* + F* → HF* + OH*", "rev-vdW-DF2": [0.02, 0.02, 13.0, 13.0, 12.7], "r²SCAN+rVV10": [0.14, 0.14, 13.0, 12.7, 12.4], "optB88-vdW": [0.04, 0.04, 13.0, 12.8, 12.5], "RPBE": [-0.12, 0.0, 12.3, 12.0, 11.8], "bonds_at_the_saddle": "O–H 1.11 Å, H–F 1.27 Å", "log10_prefactor": 13.1}, {"step": "H2O* → H2O(g)", "values": "as above"}], "CO*": [{"step": "CO* → CO(g)", "rev-vdW-DF2": [2.24, 2.24, -7.5, -3.5, -0.7], "r²SCAN+rVV10": [2.48, 2.48, -10.0, -5.6, -2.5], "optB88-vdW": [2.2, 2.2, -7.1, -3.2, -0.4], "RPBE": [1.87, 1.87, -3.6, -0.3, 2.0], "log10_prefactor": 16.2}, {"step": "CO* → C* + O*", "rev-vdW-DF2": [0.7, 2.12, -10.3, -6.5, -3.8], "r²SCAN+rVV10": [0.64, 2.19, -11.0, -7.1, -4.3], "optB88-vdW": [0.81, 2.15, -10.7, -6.8, -4.0], "RPBE": [1.04, 2.48, -14.2, -9.7, -6.5], "bonds_at_the_saddle": "C–O 2.00 Å", "log10_prefactor": 12.1}], "hfac*": [{"step": "hfac* + H2O* → Hhfac* + OH*", "rev-vdW-DF2": [-0.31, 9.4, 9.6, 9.8], "r²SCAN+rVV10": [-0.37, 9.4, 9.6, 9.8], "optB88-vdW": [-0.3, 0.14, 9.6, 9.8, 9.9], "RPBE": [-0.09, 0.32, 7.6, 8.1, 8.5], "bonds_at_the_saddle": "O–H 1.77 Å, O–H 1.02 Å", "log10_prefactor": 11.0}, {"step": "hfac* → CHC(CF3)O* + CF3CO*", "rev-vdW-DF2": [-0.63, 0.58, 7.2, 8.2, 9.0], "r²SCAN+rVV10": [-0.76, 0.59, 7.1, 8.1, 8.9], "optB88-vdW": [-0.58, 0.59, 7.1, 8.2, 8.9], "RPBE": [-0.61, 0.5, 8.1, 9.0, 9.6], "bonds_at_the_saddle": "C–C 2.03 Å", "log10_prefactor": 13.3}, {"step": "hfac* → CF3C(O)CC(CF3)O* + H*", "rev-vdW-DF2": [-0.17, 0.81, 5.9, 7.2, 8.1], "r²SCAN+rVV10": [-0.36, 0.73, 6.8, 7.9, 8.7], "optB88-vdW": [-0.08, 0.91, 4.9, 6.4, 7.4], "RPBE": [-0.03, 0.89, 5.2, 6.6, 7.6], "bonds_at_the_saddle": "C–H 1.36 Å", "log10_prefactor": 14.4}]}, "the_precursor_alone": {"about": "One dose and purge of the precursor on the clean face at 400 °C, in rev-vdW-DF2's simulation.", "gases_given_off_less_taken_up_per_nm2": {"CO2(g)": 4.1, "Ir(hfac)(CO)2(g)": -2.1, "HF(g)": 2.1, "CO(g)": 0.13}, "left_on_each_nm2": {"CF*": 10}, "one_of_its_routes": "Ir(hfac)(CO)2(g) → Ir(s) + 2 CO2(g) + HF(g) + 5 CF*", "steps": [{"step": "Ir(hfac)(CO)2(g) → Ir(hfac)(CO)2*", "values": "as above"}, {"step": "Ir(hfac)(CO)2* → Ir(hfac)(CO)* + CO*, with no saddle by assumption", "values": "as above"}, {"step": "Ir(hfac)(CO)* → Ir(hfac)* + CO*", "values": "as above"}, {"step": "Ir(hfac)* → Ir(CF3C(O)CC(CF3)O)* + H*", "values": "as above"}, {"step": "Ir(CF3C(O)CC(CF3)O)* → Ir* + CF3C(O)CC(CF3)O*", "values": "as above"}, {"step": "CF3C(O)CC(CF3)O* → CC(CF3)O* + CF3CO*", "values": "as above"}, {"step": "CC(CF3)O* → CF3CO* + C*", "values": "as above"}, {"step": "CF3CO* → CCF3* + O*", "times": "2", "values": "as above"}, {"step": "CCF3* → CCF2* + F*", "times": "2", "values": "as above"}, {"step": "CCF2* → CCF* + F*", "times": "2", "values": "as above"}, {"step": "CCF* → CF* + C*", "times": "2", "values": "as above"}, {"step": "CO* + O* → CO2*", "times": "2", "values": "as above"}, {"step": "CO2* → CO2(g)", "times": "2", "values": "as above"}, {"step": "C* + F* → CF*", "times": "3", "rev-vdW-DF2": [0.0, 1.31, -0.9, 1.5, 3.2], "r²SCAN+rVV10": [1.54, -3.4, -0.5, 1.5], "optB88-vdW": [0.03, 1.32, -1.0, 1.5, 3.2], "RPBE": [-0.1, 1.24, -0.1, 2.2, 3.8], "bonds_at_the_saddle": "C–F 1.84 Å", "log10_prefactor": 13.0}, {"step": "F* + H* → HF*", "rev-vdW-DF2": [0.46, 0.9, 4.2, 5.8, 7.0], "r²SCAN+rVV10": [0.71, 1.11, 1.9, 3.9, 5.4], "optB88-vdW": [0.47, 0.92, 4.0, 5.6, 6.8], "RPBE": [0.82, 5.1, 6.5, 7.6], "bonds_at_the_saddle": "F–H 1.29 Å", "log10_prefactor": 13.7}, {"step": "HF* → HF(g)", "values": "as above"}, {"step": "Ir* → Ir(s)", "values": "as above"}]}, "by_thermodynamics": {"about": "Each reactant's most favourable overall reaction by itself or with the film, whatever its rate, among the calculated solids and this network's gases, by rev-vdW-DF2's free energy at 300 °C.", "Ir(hfac)(CO)2": {"reaction": "Ir(hfac)(CO)2(g) → 5/6 IrF6(s) + 1/6 Ir(s) + 5 C(s) + 2 CO2(g) + HF(g)", "electronic energy, and free energy at 200, 300 and 400 °C with each gas at 1 bar, in eV": {"rev-vdW-DF2": [-0.59, -1.8, -2.03, -2.26], "r²SCAN+rVV10": [-0.62, -1.82, -2.05, -2.28], "optB88-vdW": [-0.9, -2.1, -2.33, -2.56], "RPBE": [0.02, -1.19, -1.42, -1.65]}, "agreement": "The functionals agree on the sign at 300 °C, where they differ by up to 0.91 eV, or 46% of its mean size."}, "H2O": "none"}, "decomposition_in_the_gas": {"method": "Single points in Gaussian bases in our DFT code, on PBE0-D3(BJ) structures, for the single steps that a search with the learned potential OrbMol-v2 found likeliest. Saddles have transition-state theory's rates, and bonds that break without one a ceiling, from rejoining at every collision. The rates are for 10 Pa of the vapour in 100 Pa of N2, and are forward ones alone, so less is lost where the products rejoin. Surfaces, chains and routes of several steps aren't counted, and can be far faster. Against 5 measured rates of silanes' and aluminium alkyls' eliminations at high pressure, the rates were off by a mean factor of 18.1 in ωB97M-V, 19.8 in PBE0-D3(BJ) and 86.0 in r²SCAN-D4. As free-energy barriers, in ωB97M-V, 8 differences between them of over 0.2 eV (0.68 on average) were 29% off, and 100% had the right sign. So ωB97M-V missed our pass mark (tenfold, with differences under 50% off and 85% right in sign). No transition metal's rate was checked, nor the slowing at low pressure. These rates aren't in the simulation.", "Ir(hfac)(CO)2": {"fastest_at_400_°C": "Ir(hfac)(CO)2 → Ir(hfac)(CO) + CO", "log10 of a ceiling on the calculated channels' forward rate per second at 200, 300 and 400 °C": {"ωB97M-V": [-11.9, -6.6, -2.9], "PBE0-D3(BJ)": [-14.6, -9.0, -4.9], "r²SCAN-D4": [-12.3, -7.7, -4.5], "ωB97M(2)": [-13.8, -8.2, -4.3], "CCSD(T)": [-13.0, -7.5, -3.6]}}, "H2O": {"fastest_at_400_°C": "H2O → OH + H", "log10 of a ceiling on the calculated channels' forward rate per second at 200, 300 and 400 °C": {"ωB97M-V": [-45.4, -36.0, -29.4], "PBE0-D3(BJ)": [-44.1, -35.0, -28.5], "r²SCAN-D4": [-44.1, -34.9, -28.5], "ωB97M(2)": [-45.7, -36.3, -29.6], "CCSD(T)": [-45.7, -36.3, -29.6]}}}}, "simulated_growth": {"about": "Simulated every 25 °C. Growth is the metal's atoms a nm² in the last cycle, and counts from 0.15. It's unlimited, as in chemical vapour deposition, if it's over 30 or if a dose of the precursor by itself still deposits over a quarter as much after 200 to 1,900 s of it, on the shared steps, which lack any traps or routes that this cycle's add. That deposit may then still be changing, by tenfold or more. What one reactant deposits otherwise is named at about that share, and etching is a net loss of the metal. Such rates assume an endless supply of gas. Self-limited growth needn't be saturated, since the cycle may clear the residues that stop a reactant by itself. A window is where growth is self-limited, the metal's share of the deposit is within 9 at.% of the film's, the precursor doesn't go on depositing with its residues, and no foreign solid is named. One is named only if it's favoured at the end of every dose (in unlimited growth, of the precursor's), among the elements and the incomplete set of compounds, nearly all binary, that were calculated. The face also has to hold over one atom a nm² of each of its foreign elements, even if only in whole ligands, so a solid may be favoured within a window too. Of several, the one that gains most for each of its atoms is named, though another may be more stable. Where the cycles swing, and no solid passes that test in all of them, one that passes it in over half of them is named. All four functionals put every checked deposition from a halide, a carbonyl or RuO4 too far uphill, by about half of its enthalpy's mean size, so a lack of growth, or etching, may be false even where they agree.", "doubt": "The precursor's carbon has no sink in the model's main runs, so any that stays shuts the face, and limits the growth by assumption. A lack of deposition by the precursor alone, or a window's upper end, is therefore no sign that it's stable. In the other limit, if its carbon can also become graphite with no barrier, which may be too easy, the precursor alone still stops up to 650 °C in rev-vdW-DF2. Other residues, or fragments that don't reach bare C, can still shut the face, so that is no sign of stability either.", "rev-vdW-DF2": {"outcomes": {"50 to 125 °C": "no growth of Ir, with solid C favoured", "150 °C": "no growth of Ir", "175 to 650 °C": "self-limited growth"}, "°C": [100, 150, 200, 250, 300, 350, 400], "Ir in a cycle": [0.018, 0.14, 2.3, 2.4, 2.4, 2.5, 2.5], "Ir from the precursor alone, with no sink for its carbon": [0, 0, 0, 0, 0, 0, 0], "Ir from the precursor alone, if its residues can form solids, and its carbon graphite, with no barrier": [0, 0.01, 0, 0, 0, 0, 0], "earlier_cycles_that_did_grow_where_the_last_doesn't,_if_ten_or_more": {"150 °C": 16}, "C left in broken ligands by its first dose": [9.4, 9.5, 10, 11, 10, 10, 10], "at_150_°C_where_the_cycles_give_no_growth": {"left_on_each_nm2": {"CF*": 9.3, "O*": 6.7, "C*": 0.26, "F*": 0.053}, "most_limiting_step": "CF* → C* + F*, in the dose and purge of H2O. Its barrier on the bare face is 1.31 eV. Made ten times faster both ways, it raises the growth a few cycles later from 0.14 to 0.98, the most of 24 tried that pile up no residue. Over the last 20 of 200 more cycles the mean growth is 0.98 with that haste, and 0.14 without."}}, "r²SCAN+rVV10": {"outcomes": {"50 to 150 °C": "no growth of Ir, with solid C favoured", "175 °C": "no growth of Ir", "200 to 650 °C": "self-limited growth"}, "°C": [100, 150, 200, 250, 300, 350, 400], "Ir in a cycle": [0.015, 0, 1.1, 2.4, 2.6, 2.5, 2.5], "Ir from the precursor alone, with no sink for its carbon": [0, 0.0055, 0, 0, 0, 0, 0], "Ir from the precursor alone, if its residues can form solids, and its carbon graphite, with no barrier": [0, 0, 0, 0, 0, 0, 0], "earlier_cycles_that_did_grow_where_the_last_doesn't,_if_ten_or_more": {"175 °C": 10}, "C left in broken ligands by its first dose": [8.6, 8.9, 9.7, 9.9, 10, 10, 10], "at_175_°C_where_the_cycles_give_no_growth": {"left_on_each_nm2": {"CF*": 9.6, "H*": 3.3, "O*": 1.8, "C*": 0.11}, "most_limiting_step": "CF* → C* + F*, in the dose and purge of H2O. Its barrier on the bare face is 1.40 eV. Made ten times faster both ways, it raises the growth a few cycles later from 0.13 to 1.1, the most of 20 tried that pile up no residue. Over the last 20 of 200 more cycles the mean growth is 1.2 with that haste, and 0.13 without."}}, "optB88-vdW": {"outcomes": {"50 to 125 °C": "no growth of Ir, with solid C favoured", "150 to 650 °C": "self-limited growth"}, "°C": [100, 150, 200, 250, 300, 350, 400], "Ir in a cycle": [0.018, 0.2, 2.4, 2.5, 2.5, 2.6, 2.5], "Ir from the precursor alone, with no sink for its carbon": [0, 0, 0, 0, 0, 0, 0], "Ir from the precursor alone, if its residues can form solids, and its carbon graphite, with no barrier": [0, 0, 0, 0, 0, 0, 0], "still_changing_in_the_last_cycle": "50 °C", "C left in broken ligands by its first dose": [9.5, 9.4, 11, 11, 11, 11, 11], "at_125_°C_where_the_cycles_give_no_growth": {"left_on_each_nm2": {"CF*": 9.8, "O*": 7.4, "CCF*": 0.13, "CHCF*": 0.074}}}, "RPBE": {"outcomes": {"50 to 75 °C": "no growth of Ir, with solid C favoured", "100 to 175 °C": "no growth of Ir", "200 to 650 °C": "self-limited growth"}, "°C": [100, 150, 200, 250, 300, 350, 400], "Ir in a cycle": [0.0086, 0, 0.46, 2.1, 2.0, 1.8, 1.9], "Ir from the precursor alone, with no sink for its carbon": [0, 0, 0, 0, 0, 0, 0], "Ir from the precursor alone, if its residues can form solids, and its carbon graphite, with no barrier": [0, 0, 0, 0, 0, 0, 0], "still_changing_in_the_last_cycle": "125 °C", "C left in broken ligands by its first dose": [6.1, 8.7, 9.3, 10, 9.7, 8.9, 8.4], "at_175_°C_where_the_cycles_give_no_growth": {"left_on_each_nm2": {"CF*": 10, "O*": 5.2, "C*": 0.075}, "most_limiting_step": "CH* + O* → HCO*, in the dose and purge of H2O. Its barrier on the bare face is 0.93 eV. Made ten times faster both ways, it raises the growth a few cycles later from 0.018 to 0.13, the most of 25 tried that pile up no residue. Over the last 20 of 200 more cycles the mean growth is 0.16 with that haste, and 0.018 without."}}, "rev-vdW-DF2, if every adsorbate crowds every other": {"50 to 300 °C": "no growth of Ir, with solid C favoured", "325 °C": "self-limited growth, with solid C favoured", "350 to 650 °C": "self-limited growth"}}, "one_simulated_cycle": {"about": "Cycle 3 of rev-vdW-DF2's simulation at 300 °C, on each nm². Only the largest amounts are given.", "doses": [{"dose": "Ir(hfac)(CO)2", "gases_given_off_less_taken_up": {"CO2(g)": 5.8, "Ir(hfac)(CO)2(g)": -2.4, "H2O(g)": 1.1, "HF(g)": 0.3}, "left_after_its_purge": {"CF*": 4.7, "O*": 4.6, "CCF3*": 3.1}}, {"dose": "H2O", "gases_given_off_less_taken_up": {"H2O(g)": -25, "H2(g)": 18, "HF(g)": 14, "CO2(g)": 11, "CF3CHO(g)": 0.016}, "left_after_its_purge": {"O*": 7.7}}]}, "simulated_window_up_to_400_°C": {"rev-vdW-DF2": "175 to 400 °C", "r²SCAN+rVV10": "200 to 400 °C", "optB88-vdW": "150 to 400 °C", "RPBE": "200 to 400 °C", "agreement": "All have one, and share 200 to 400 °C.", "rev-vdW-DF2, if every adsorbate crowds every other": "350 to 400 °C", "rev-vdW-DF2, if the steps whose tops weren't found have no barrier": "175 to 400 °C", "what the precursor's own deposition leaves of each window if its carbon can also become graphite with no barrier": {"rev-vdW-DF2": "175 to 400 °C", "r²SCAN+rVV10": "200 to 400 °C", "optB88-vdW": "150 to 400 °C", "RPBE": "200 to 400 °C"}, "caveat": "Within rev-vdW-DF2's window, a long dose of the precursor by itself favours solid C. It might go on decomposing on that solid, which the model can't show, so a real window may end far lower.", "solids_within_a_cycle": "At 300 °C rev-vdW-DF2 favours solid C after Ir(hfac)(CO)2, by 0.29 eV an atom. The model keeps such atoms on top, for another dose to remove, so a real film may be less pure, or that solid."}}